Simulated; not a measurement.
{"material": "Pbcn W₂C(101) on I4/mmm WSi₂(101)", "family": "joints between two conductors", "design": {"substrate": "WSi2", "film": "W2C", "fit": 1}, "method": "One abrupt interface between two stoichiometric slabs in vacuum, at 0 K, with the film strained to the substrate. Indices are on the axes of each space group's standard setting. Each crystal was relaxed beforehand in r²SCAN+rVV10 in VASP. The learned potential PET-MAD ranked its faces and endings, and with D3 chose the arrangement, and but for magnetic metals and some other magnets set the film's thinning and inner displacements and each slab's far face, which DFT holds as they are. r²SCAN+rVV10 in our DFT code (PAW, 480 eV, dipole correction) relaxed up to 6 Å on each side of the interface, and the same atoms of each slab alone, for up to three pairs of endings. The values are those of the pair with the highest work of separation less the cost of its two cuts, which is the potential's less what the bare slabs gain in DFT.", "check_against_measurements": {"summary": "The works were compared with published values for 30 pairs. The 6 pairs of solid elements, whose values rest on estimated surface energies, were 0.27 J/m² off (root mean square), but the 24 of a metal on a carbide, nitride or boride, mostly measured as liquid drops and then raised by 28% (the median by which the solid metals' calculated surface energies exceed their liquids' measured surface tensions), were 1.3 J/m² too high on average, and their differences hardly beat predicting none (1.15 against 1.26 J/m²). The work functions of 41 faces, nearly all of elements, were 0.31 eV off, and 0.11 eV too low on average. Works between other compounds, and the distance, are unchecked. About a fifth of the library was added after this comparison: most of its magnets, ordered alloys and semimetals, every crystal of over 24 atoms, and those with Pr, Nd or a noble gas.", "properties": {"work of separation": {"bar": "missed, with an error in a change of 1.18 J/m², against a bar of 0.45 and 1.44 for predicting no change", "least_change_taken_as_resolved": "1.45 J/m²"}, "contact potential": {"bar": "missed, with an error in a change of 0.41 eV, against a bar of 0.30 and 0.82 for predicting no change", "least_change_taken_as_resolved": "0.45 eV"}}}, "warnings": ["Nothing tests how far the two crystals would react in time, or whether this interface could be grown. Other faces, endings or oxygen contents can give very different values."], "substrate": {"formula": "WSi2", "space_group": "I4/mmm", "lattice_lengths_A": [3.204, 3.204, 7.795], "face": "(101)", "cells_in_the_ending": 1, "outer_planes_before_relaxing": "Si, W at 1.0 Å, Si at 2.0 Å, Si at 3.0 Å", "on_the_relaxed_bare_face": "each element's outermost atom lies at a depth of 0.0 Å for Si and 1.0 Å for W", "bare_work_function_eV": 5.17}, "film": {"formula": "W2C", "space_group": "Pbcn", "lattice_lengths_A": [4.705, 6.063, 5.194], "face": "(101)", "cells_in_the_ending": 1, "outer_planes_before_relaxing": "W₂, WC₂ at 0.4 Å, W at 0.6 Å, W₂ at 1.8 Å", "on_the_relaxed_bare_face": "each element's outermost atom lies at a depth of 0.0 Å for C and 0.3 Å for W", "note": "The lattice lengths are the unstrained crystal's, and the bare levels the strained film's.", "bare_work_function_eV": 4.58}, "fit": "2 cells of W₂C(101) on 6 of WSi₂(101), with [11-1] along [11-1], in 81.0 Å² and 156 atoms; the film is strained by −1.2% and −3.5% in the plane and +2.1% along its normal", "values": {"work_of_separation_J_per_m2": 3.74, "shortest_distance_across_A": 1.99, "contact_potential_eV": -0.59}, "standard_errors": {"work_of_separation_J_per_m2": 0.03, "contact_potential_eV": 0.15, "shortest_distance_across_A": 0.17}, "definitions": {"work_of_separation_J_per_m2": "The energy to part the interface into two relaxed slabs, with the film still strained.", "shortest_distance_across_A": "The shortest distance between an atom of the substrate and one of the film.", "contact_potential_eV": "The film's work function less the substrate's, on the bare faces that join.", "standard_errors": "Rough allowances for tied endings, a field in a slab, charge in r²SCAN's bands or a semimetal's gap on the k-mesh. They aren't statistical, and leave out the method's own error."}, "search": ["the learned potential PET-MAD, with D3's dispersion, relaxed 48 placings of 3 pairs of endings, and has a work of separation of 4.21 J/m² for this one", "WSi₂ ends, before relaxing and in one cell of its face, in Si, W at 1.0 Å, Si at 2.0 Å, Si at 3.0 Å", "W₂C ends, before relaxing and in one cell of its face, in W₂, WC₂ at 0.4 Å, W at 0.6 Å, W₂ at 1.8 Å"], "other_endings": ["in the same DFT with W₂C ending in W, W₂ at 1.2 Å, WC₂ at 1.5 Å, W at 1.7 Å (the cut goes through a plane of W₂, and leaves it partly filled, with W), which ranks 0.04 J/m² behind: contact potential −0.90 eV and work of separation 3.80 J/m², with a bare work function of 4.28 eV for W₂C and C–Si nearest across (its joined cell's furthest atom, of Si, moved 0.96 Å)", "in the same DFT with W₂C ending in WC₂, W₂ at 0.5 Å, W₂ at 1.7 Å, WC₂ at 2.1 Å (the cut goes through a plane of W₂C₂, and leaves it partly filled, with WC₂), which ranks 0.49 J/m² behind: contact potential −0.59 eV and work of separation 3.37 J/m², with a bare work function of 4.58 eV for W₂C and C–Si nearest across (its joined cell's furthest atom, of Si, moved 1.04 Å)", "another pair of endings ties with the first, in this ranking or in the potential's alone, so its values could have come first"], "bonding": "shortest distance across 1.99 Å (C–Si, the film's atom first); contacts within 1.17 times their covalent radii and 0.7 Å of both atoms' shortest: C–Si 4.9 per nm² at 1.99–2.17 Å, C–W 1.2 per nm² at 2.24 Å, W–Si 14.8 per nm² at 2.40–2.78 Å, W–W 6.2 per nm² at 2.67–3.14 Å", "structure": {"cell_A": [[-3.204, 8.428, 0.0], [-8.009, -4.214, 0.0], [0.0, 0.0, 38.4]], "symbols": "Si W Si Si W Si Si W Si Si W Si Si W Si Si W Si Si W Si Si W Si Si W Si Si W Si Si W Si Si W Si Si W Si Si W Si Si W Si Si W Si Si W Si Si W Si Si W Si Si W Si Si W Si Si W Si Si W Si Si W Si W W C C W W W W C C W W W W C C W W W W C C W W W W C C W W W W C C W W W W C C W W W W C C W W W W C C W W W W C C W W W W C C W W W W C C W W W W C C W W W W C C W W", "substrate_atoms": 72, "positions_from_the_learned_potential_A": [[-3.2, -1.16, 7.51], [-6.4, 4.83, 8.45], [-4.8, 6.61, 9.35], [-3.2, -0.0, 10.34], [-6.41, 6.01, 11.37], [-1.6, -0.62, 12.33], [-4.81, 5.41, 13.31], [-3.22, -1.22, 14.29], [-6.41, 4.78, 15.3], [-4.75, 6.63, 16.17], [-8.01, 4.21, 17.3], [-6.25, 6.0, 17.86], [-4.8, 3.05, 7.51], [-4.8, 0.61, 8.45], [-3.2, 2.4, 9.35], [-4.8, 4.21, 10.34], [-4.81, 1.79, 11.37], [-3.2, 3.59, 12.33], [-3.21, 1.2, 13.31], [-4.82, 3.0, 14.31], [-4.83, 0.58, 15.3], [-3.23, 2.41, 16.24], [-6.42, -0.04, 17.3], [-4.79, 1.73, 18.24], [-3.2, 7.27, 7.51], [-3.2, 4.83, 8.45], [-9.61, 2.4, 9.35], [-11.21, 4.21, 10.34], [-3.2, 6.01, 11.37], [-9.61, 3.59, 12.33], [-9.6, 1.2, 13.31], [-3.19, 7.2, 14.28], [-3.19, 4.79, 15.28], [-9.58, 2.39, 16.29], [-4.78, 4.18, 17.23], [-3.25, 6.08, 18.2], [-1.6, 3.05, 7.51], [-1.6, 0.61, 8.45], [-8.01, -1.81, 9.35], [-9.61, -0.0, 10.34], [-1.6, 1.79, 11.37], [-8.01, -0.62, 12.33], [-8.01, -3.02, 13.31], [-1.6, 2.99, 14.28], [-1.62, 0.59, 15.28], [-7.99, -1.83, 16.27], [-3.29, 0.01, 17.19], [-1.66, 1.74, 18.07], [-8.01, 3.05, 7.51], [-8.01, 0.61, 8.45], [-6.4, 2.4, 9.35], [-8.01, 4.21, 10.34], [-8.01, 1.79, 11.37], [-6.41, 3.59, 12.33], [-6.41, 1.2, 13.31], [-8.0, 3.0, 14.32], [-7.96, 0.58, 15.29], [-6.44, 2.39, 16.35], [-9.56, -0.03, 17.14], [-8.29, 1.74, 18.54], [-6.4, -1.16, 7.51], [-9.61, 4.83, 8.45], [-4.8, -1.81, 9.35], [-6.41, -0.0, 10.34], [-6.41, -2.42, 11.37], [-4.8, -0.62, 12.33], [-8.01, 5.41, 13.32], [-6.41, -1.22, 14.3], [-9.61, 4.77, 15.33], [-4.89, -1.82, 16.28], [-3.24, 8.38, 17.19], [-6.59, -2.7, 18.37], [-9.65, 1.62, 30.7], [-6.73, 0.4, 30.68], [-7.7, 2.26, 30.89], [-7.53, -1.4, 30.67], [-5.96, 3.15, 30.18], [-8.6, 4.0, 30.09], [-8.97, -0.78, 29.17], [-3.73, 4.56, 29.04], [-9.81, 1.09, 28.77], [-4.46, 2.68, 28.79], [-2.8, 7.12, 28.52], [-7.91, 1.93, 28.5], [-2.98, 2.27, 27.31], [-8.17, -2.94, 27.27], [-9.12, -1.12, 27.04], [-6.49, 1.48, 26.98], [-7.19, -0.42, 26.73], [-1.98, 4.93, 26.7], [-7.86, 2.12, 25.53], [-10.64, 3.25, 25.5], [-8.71, 3.97, 25.22], [-3.36, 5.56, 25.23], [-4.08, 3.67, 24.94], [-1.24, 2.68, 24.91], [-9.9, 0.93, 23.77], [-7.08, -0.04, 23.73], [-8.04, 1.75, 23.38], [-7.8, -1.95, 23.45], [-6.13, 2.46, 23.13], [-8.89, 3.6, 23.12], [-1.18, 2.87, 21.99], [-3.95, 3.99, 21.98], [-2.01, 4.74, 21.69], [-10.23, 4.24, 21.66], [-2.97, 6.56, 21.46], [-8.15, 1.39, 21.2], [-8.78, 3.84, 20.13], [-5.97, 2.9, 20.16], [-1.35, 2.44, 19.89], [-6.53, 1.05, 19.33], [-7.49, -0.81, 19.73], [-2.27, 4.29, 19.67], [-4.04, -0.48, 30.7], [-4.33, 6.72, 30.68], [-2.09, 0.16, 30.89], [-5.13, 4.92, 30.67], [-8.36, -3.17, 30.18], [-2.99, 1.9, 30.09], [-6.56, 5.54, 29.17], [-6.14, -1.76, 29.04], [-4.2, -1.02, 28.77], [-10.06, 4.79, 28.79], [-5.2, 0.8, 28.52], [-2.31, -0.18, 28.5], [-8.59, 4.38, 27.31], [-5.76, 3.38, 27.27], [-6.71, 5.2, 27.04], [-4.09, 7.8, 26.98], [-4.79, 5.9, 26.73], [-4.38, -1.39, 26.7], [-2.25, 0.02, 25.53], [-5.04, 1.14, 25.5], [-3.11, 1.87, 25.22], [-5.76, -0.76, 25.23], [-6.49, -2.65, 24.94], [-6.84, 4.79, 24.91], [-4.31, -1.16, 23.75], [-4.66, 6.26, 23.73], [-2.43, -0.36, 23.42], [-5.41, 4.36, 23.45], [-0.51, 0.36, 23.17], [-3.31, 1.49, 23.14], [-6.82, 5.03, 22.02], [-6.36, -2.28, 21.96], [-4.45, -1.51, 21.65], [-4.69, 2.1, 21.61], [-5.55, 0.25, 21.32], [-2.51, -0.76, 21.34], [-3.19, 1.56, 20.23], [-0.32, 0.69, 20.19], [-6.96, 4.71, 19.85], [-4.17, 7.26, 19.78], [-4.98, 5.44, 19.93], [-4.58, -1.79, 19.58]], "relaxed_positions_A": [[-3.2, -1.16, 7.51], [-6.4, 4.83, 8.45], [-4.8, 6.61, 9.35], [-3.2, -0.0, 10.34], [-6.41, 6.01, 11.37], [-1.6, -0.62, 12.33], [-4.81, 5.4, 13.32], [-3.21, -1.22, 14.3], [-6.42, 4.79, 15.32], [-4.79, 6.62, 16.22], [-8.05, 4.2, 17.27], [-6.33, 5.97, 17.88], [-4.8, 3.05, 7.51], [-4.8, 0.61, 8.45], [-3.2, 2.4, 9.35], [-4.8, 4.21, 10.34], [-4.81, 1.79, 11.37], [-3.2, 3.59, 12.33], [-3.21, 1.2, 13.32], [-4.82, 3.0, 14.33], [-4.8, 0.59, 15.3], [-3.21, 2.41, 16.29], [-6.37, -0.08, 17.33], [-4.79, 1.73, 18.27], [-3.2, 7.27, 7.51], [-3.2, 4.83, 8.45], [-9.61, 2.4, 9.35], [-11.21, 4.21, 10.34], [-3.2, 6.01, 11.37], [-9.61, 3.59, 12.33], [-9.61, 1.2, 13.33], [-3.2, 7.21, 14.3], [-3.2, 4.8, 15.33], [-9.58, 2.39, 16.31], [-4.79, 4.16, 17.31], [-3.32, 6.09, 18.21], [-1.6, 3.05, 7.51], [-1.6, 0.61, 8.45], [-8.01, -1.81, 9.35], [-9.61, -0.0, 10.34], [-1.6, 1.79, 11.37], [-8.01, -0.62, 12.33], [-8.01, -3.02, 13.32], [-1.6, 3.0, 14.32], [-1.62, 0.59, 15.3], [-7.97, -1.84, 16.31], [-3.29, -0.03, 17.22], [-1.68, 1.71, 18.08], [-8.01, 3.05, 7.51], [-8.01, 0.61, 8.45], [-6.4, 2.4, 9.35], [-8.01, 4.21, 10.34], [-8.01, 1.79, 11.37], [-6.41, 3.59, 12.33], [-6.41, 1.2, 13.33], [-8.0, 3.0, 14.33], [-7.96, 0.58, 15.31], [-6.44, 2.39, 16.37], [-9.52, -0.02, 17.21], [-8.26, 1.82, 18.64], [-6.4, -1.16, 7.51], [-9.61, 4.83, 8.45], [-4.8, -1.81, 9.35], [-6.41, -0.0, 10.34], [-6.41, -2.42, 11.37], [-4.8, -0.62, 12.33], [-8.01, 5.4, 13.33], [-6.41, -1.22, 14.3], [-9.62, 4.78, 15.34], [-4.89, -1.84, 16.27], [-3.26, 8.38, 17.2], [-6.59, -2.7, 18.43], [-9.7, 1.73, 30.77], [-6.79, 0.51, 30.74], [-7.75, 2.37, 30.96], [-7.59, -1.3, 30.74], [-6.01, 3.25, 30.25], [-8.65, 4.11, 30.15], [-9.02, -0.67, 29.23], [-3.79, 4.67, 29.1], [-9.86, 1.2, 28.83], [-4.51, 2.79, 28.85], [-2.85, 7.23, 28.58], [-7.96, 2.03, 28.57], [-3.04, 2.38, 27.37], [-8.22, -2.84, 27.34], [-9.17, -1.01, 27.11], [-6.54, 1.59, 27.05], [-7.25, -0.31, 26.8], [-2.03, 5.04, 26.76], [-7.91, 2.23, 25.6], [-10.69, 3.35, 25.57], [-8.77, 4.08, 25.29], [-3.41, 5.67, 25.29], [-4.14, 3.78, 25.01], [-1.29, 2.79, 24.98], [-9.94, 1.02, 23.84], [-7.09, 0.03, 23.79], [-8.08, 1.84, 23.51], [-7.85, -1.85, 23.51], [-6.15, 2.55, 23.22], [-8.95, 3.71, 23.21], [-1.24, 2.94, 22.03], [-4.0, 4.07, 22.03], [-2.07, 4.82, 21.8], [-10.28, 4.34, 21.7], [-3.05, 6.66, 21.55], [-8.22, 1.46, 21.42], [-8.8, 3.87, 20.24], [-5.99, 2.9, 20.19], [-1.41, 2.54, 19.88], [-6.44, 1.06, 19.25], [-7.52, -0.71, 19.77], [-2.25, 4.43, 19.75], [-4.09, -0.38, 30.77], [-4.38, 6.83, 30.74], [-2.14, 0.26, 30.96], [-5.18, 5.02, 30.74], [-8.41, -3.07, 30.25], [-3.04, 2.0, 30.15], [-6.62, 5.65, 29.23], [-6.19, -1.66, 29.1], [-4.25, -0.91, 28.83], [-10.12, 4.9, 28.85], [-5.25, 0.91, 28.58], [-2.36, -0.07, 28.57], [-8.64, 4.49, 27.37], [-5.81, 3.48, 27.34], [-6.77, 5.31, 27.11], [-4.14, 7.91, 27.05], [-4.84, 6.01, 26.8], [-4.43, -1.28, 26.76], [-2.3, 0.12, 25.6], [-5.09, 1.25, 25.57], [-3.16, 1.97, 25.29], [-5.81, -0.65, 25.29], [-6.54, -2.54, 25.01], [-6.9, 4.89, 24.98], [-4.36, -1.05, 23.79], [-4.69, 6.35, 23.8], [-2.46, -0.27, 23.48], [-5.44, 4.46, 23.51], [-0.53, 0.45, 23.22], [-3.35, 1.58, 23.2], [-6.89, 5.1, 22.11], [-6.41, -2.19, 22.04], [-4.49, -1.41, 21.73], [-4.76, 2.17, 21.69], [-5.64, 0.33, 21.38], [-2.55, -0.68, 21.38], [-3.22, 1.66, 20.35], [-0.35, 0.76, 20.22], [-6.98, 4.72, 20.06], [-4.16, 7.31, 19.8], [-5.03, 5.47, 20.01], [-4.58, -1.82, 19.68]], "largest_force_eV_per_A": 0.078}, "run_times": ["structure search with the learned potential PET-MAD and D3 (156 atoms): 311 s on 16 vCPUs (AMD EPYC).", "r²SCAN+rVV10 relaxation of a slab in our DFT code, 7 runs (72 to 156 atoms): 65 to 779 s each on 16 vCPUs (Intel Xeon).", "r²SCAN+rVV10 single point of a slab in our DFT code, 7 runs (72 to 156 atoms): 86 to 386 s each on 16 vCPUs (Intel Xeon)."]}